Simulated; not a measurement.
{"material": "amorphous Ca₇₀Mg₃₀", "nominal_atomic_percent": {"Ca": 70.0, "Mg": 30.0}, "how_its_cells_were_made": "The learned potential PET-MAD-S 1.6 cooled 6 melts of about 100 atoms (starting temperature 1300 to 1400 K) at 14 to 16 K/ps, with its pressure corrected to DFT's, to 45% of their starting temperature, and then to 300 K in a few ps. VASP, in r²SCAN at one k-point, without spin, then relaxed each glass's atoms and volume at 0 K. So fast a quench leaves more disorder than a real glass has, and the composition may really crystallise or unmix.", "cell": "Number 3 of 6. One cell's values scatter about the glass's.", "atoms_in_the_cell": {"Ca": 70, "Mg": 30}, "structure": {"method": "A learned potential's quench, relaxed in r²SCAN by VASP.", "cubic_cell_side_angstrom": 15.452, "positions_angstrom": {"Ca": [[0.77, 4.57, 4.3], [9.02, 3.92, 1.18], [1.43, 7.3, 6.94], [14.57, 14.65, 1.28], [14.8, 8.59, 13.84], [15.03, 0.98, 4.88], [10.28, 4.48, 9.17], [3.34, 3.95, 12.85], [5.57, 12.55, 11.65], [10.79, 7.08, 6.45], [5.02, 0.61, 12.61], [12.87, 3.77, 6.52], [15.24, 4.5, 14.63], [3.81, 13.12, 15.35], [6.02, 9.45, 14.28], [11.56, 7.53, 11.56], [1.5, 10.67, 1.37], [8.42, 1.0, 13.79], [9.94, 4.35, 12.97], [7.33, 15.34, 9.29], [6.95, 3.53, 11.02], [13.59, 0.69, 8.76], [9.45, 7.59, 2.51], [4.33, 2.36, 8.61], [6.92, 7.72, 4.93], [15.15, 12.46, 13.62], [3.23, 11.86, 4.72], [13.16, 10.96, 0.93], [11.88, 6.76, 15.2], [7.41, 13.0, 14.96], [6.96, 11.71, 5.77], [4.46, 4.86, 5.66], [11.07, 10.31, 8.68], [2.61, 10.26, 12.8], [8.87, 0.07, 1.8], [14.66, 10.27, 10.31], [0.85, 6.4, 11.34], [11.21, 13.71, 14.68], [11.62, 1.58, 3.64], [3.21, 3.64, 1.56], [8.88, 10.25, 11.72], [2.84, 7.12, 14.96], [5.1, 15.03, 6.21], [12.12, 2.19, 15.35], [5.85, 10.34, 2.32], [3.24, 7.78, 3.46], [14.72, 12.55, 4.56], [12.16, 13.11, 11.01], [8.84, 14.9, 5.41], [9.3, 11.79, 2.81], [1.51, 14.47, 7.34], [3.95, 5.94, 9.6], [0.87, 3.77, 8.01], [13.48, 3.83, 11.15], [14.07, 0.41, 12.82], [1.82, 0.95, 14.76], [13.76, 6.84, 8.67], [9.08, 4.16, 4.95], [10.6, 1.11, 10.93], [12.35, 9.36, 3.84], [15.16, 7.37, 1.96], [12.49, 5.0, 2.93], [7.15, 5.82, 7.99], [5.52, 9.09, 10.52], [6.09, 6.26, 1.3], [1.44, 1.47, 10.85], [6.14, 2.08, 3.63], [4.44, 9.15, 7.07], [9.8, 9.93, 15.19], [2.74, 15.29, 2.93]], "Mg": [[7.96, 12.03, 9.0], [0.48, 9.46, 4.52], [5.71, 6.32, 12.9], [2.36, 13.93, 12.3], [9.44, 9.76, 5.49], [10.41, 13.9, 8.32], [1.08, 10.93, 7.34], [5.48, 0.64, 0.56], [12.32, 14.84, 6.0], [8.89, 13.65, 11.76], [2.2, 8.93, 9.66], [6.22, 3.53, 14.59], [11.29, 12.07, 5.75], [6.06, 13.83, 2.93], [4.85, 12.3, 8.19], [15.1, 2.5, 1.86], [13.76, 9.73, 6.81], [14.06, 6.92, 5.29], [10.39, 1.54, 7.44], [8.47, 6.98, 14.26], [11.87, 13.73, 3.08], [0.02, 13.68, 10.35], [7.97, 9.02, 8.22], [7.28, 2.43, 7.1], [2.78, 2.0, 5.5], [12.23, 10.53, 12.99], [3.85, 14.72, 9.69], [13.7, 12.7, 7.88], [2.48, 11.92, 9.91], [8.18, 6.9, 11.01]]}}, "density": {"method": "The volume that VASP's r²SCAN gave after the learned potential's quench.", "known_error": "Against 31 measured amorphous metals it was 3% high on average, and its root-mean-square error in a change was 9%.", "g_per_cm3": 1.59}, "resistivity": {"method": "Calculated by the Kubo–Greenwood formula, in r²SCAN without spin, by our plane-wave PAW DFT code, at 500 eV on a shifted 3×3×3 mesh. The formula's delta function is broadened to a half-width of 0.1 eV at 1/e of its height. The conductivity is averaged over the axes. The structure is VASP's relaxed one, with no thermal motion, so the temperature enters only by the Fermi function. Spin–orbit coupling, localisation beyond the cell, and a real sample's impurities, voids and surfaces are left out.", "known_error": "It narrowly missed our bar on 93 measured amorphous metals with under 40% of Mn, Fe and Co. It was about 10% low on average, and the root-mean-square error of the logarithm was 26% (32% among films), against 53% for one constant. By a split made afterwards, the 71 that are based on transition metals give 21% against 28%, with 83% of clearly different pairs in the right order, where our bar is 85%. All ten that measure over 300 µΩ cm came out at 0.4 to 0.7 of that. Only one of the 93 held nitrogen, and none was a boride or phosphide of an early transition metal.", "cautions": ["Some of these results are doubtful; see the notes after them."], "at_300_k_microohm_cm": 64.7, "at_other_broadenings_microohm_cm": {"0.05 eV": 59.7, "0.2 eV": 78.3, "0.4 eV": 126.0}, "notes_on_the_results": {"cautions": ["In this cell, the program found no broadening at which the conductivity is level at 300 K.", "Halving or doubling the broadening changes it by over a fifth, so it isn't converged.", "Among the 16 checked alloys that were calculated at under 100 µΩ cm, one constant did nearly as well as this method (27% against 24%), and so good a conductor can need a larger cell."]}}, "density_of_states": {"method": "Our sums over the same levels, in r²SCAN without spin, by our plane-wave PAW DFT code, each broadened by exp(−x²/s²) with s = 0.15 eV, and counting both spins.", "known_error": "It wasn't checked against measurements. A measured Sommerfeld coefficient is larger than the bare one, by the electrons' coupling to vibrations and spins.", "at_the_fermi_level_per_ev_and_atom": 0.94}, "run_times": ["r²SCAN ground state and Kubo–Greenwood sums in our DFT code (100 atoms): 576 s on 16 vCPUs (AMD EPYC)."]}